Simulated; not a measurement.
{"formula": "Zr5NbRu6", "space_group": "Immm", "property": "orbital make-up of the electronic states", "method": {"name": "r²SCAN, with Löwdin's projections of the states", "program": "our DFT code", "known_error": "In our tests on 61 crystals, our DFT code and VASP agreed within 0.05 eV on a centre and 1 point on a share nine times in ten, but another choice of orbitals often changes a share by 10 to 60% of itself, and typically moves a centre by 0.1 eV, or by 0.3 for an early metal's d and 0.7 for a metal's p."}, "notes": ["Our DFT code projects the states on free atoms' orbitals, made orthogonal by Löwdin's method, and our own script averages over energy, so counts and shares are approximate.", "A shell's centre is the mean energy of the middle 80% of its filled states, over all its element's atoms, and its marks are the means around their 10% and 90% points. Its count includes its share of the bonds, so a formally empty shell has one too.", "Energies are from the Fermi level, and states are counted down to −12 eV, or −17 for Zr 4d and Nb 4d. A shell may have gaps between its marks, so its centre is a mean and needn't be a level. Weight in a distant band can pull a mark far out, and the centre too.", "Densities of states are of both spins, and are converged to about 5%, except beside narrow peaks and in dips. Those at the Fermi level are averaged over about 0.1 eV, so beside a steep edge they take in its tail.", "The rest of the states lies in shells that aren't named, such as most elements' outer s, or in no orbital, as between the atoms. Most metals' empty p shells aren't projected on, so their neighbours' counts and shares take in part of that weight."], "values": {"filled_shells": {"Zr 4d": {"electrons_per_atom": 2.9, "centre_eV": -3.19, "lower_mark_eV": -4.8, "upper_mark_eV": -1.2}, "Nb 4d": {"electrons_per_atom": 4.0, "centre_eV": -3.31, "lower_mark_eV": -4.8, "upper_mark_eV": -1.0}, "Ru 4d": {"electrons_per_atom": 7.4, "centre_eV": -3.09, "lower_mark_eV": -4.6, "upper_mark_eV": -1.7}}, "states_at_the_fermi_level_per_eV_per_atom": 0.41, "mean_states_per_eV_per_atom_in_ranges_from_the_fermi_level": {"−1.5 to 0 eV": 0.33, "−0.3 to 0 eV": 0.28, "0 to 0.3 eV": 0.62, "0 to 1.5 eV": 1.23}, "shares_at_the_fermi_level_percent": {"Ru 4d": 50, "Zr 4d": 29, "Nb 4d": 13, "the rest": 9}, "states_at_the_fermi_level_per_eV_per_atom_of_its_element": {"Zr 4d": 0.28, "Nb 4d": 0.62, "Ru 4d": 0.41}}, "structure": {"cell": {"a": 4.584, "b": 6.481, "c": 13.75}, "sites": [["Zr", "2a", 0, 0, 0], ["Zr", "4i", 0, 0, 0.335], ["Zr", "4j", 0.5, 0, 0.1671], ["Nb", "2d", 0.5, 0, 0.5], ["Ru", "4h", 0, 0.2457, 0.5], ["Ru", "8l", 0, 0.2524, 0.1645]], "relaxed_in": "r²SCAN", "starting_structure": "a calculated one from the Alexandria database"}, "ground_state": {"method": "r²SCAN", "program": "our DFT code", "energy_above_hull_meV_per_atom": 17, "magnetic_order": "none"}, "notes_on_the_results": {"notes": ["Within 1.5 eV of the Fermi level the density of states, per eV and atom and averaged over about 0.1 eV, is highest (1.56) at +0.85 eV. Within 1.5 eV of the Fermi level it is lowest (0.19) at −0.30 eV."]}, "run_times": {"this_property": ["Our DFT code, r²SCAN single point with density of states (12 atoms, 8×8×8 k-mesh, 15×15×15 k-mesh for the density of states): 67 s on 16 vCPUs (AMD EPYC)."]}}